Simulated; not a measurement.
{"formula": "WTe2", "space_group": "Cm", "property": "the electronic and static permittivities, Born charges and optical vibrations at Γ", "method": {"name": "the dielectric response, starting from the crystal as relaxed in PBE+U (U = 6.2 eV on W)", "program": "our DFT code", "run_in": "PBE+U", "as_run": ["Our DFT code calculated the response to a field and the vibrations at Γ by perturbation theory in PBE+U, for the relaxed crystal, in its magnetic order. The k-mesh may be coarse for the vibrations. It wasn't refined further, since a small error in their forces would change the static permittivity by under 4%."], "by_quantity": ["birefringence: PBE+U, of the electrons alone, at long wavelengths; in size", "refractive index: PBE+U, of the electrons alone, at long wavelengths"], "in_general": "Perturbation theory gives the electronic permittivity and, except in most magnets, the Born charges. Where it can't take the ground state's functional, another stands in. Harmonic vibrations give the ions' part. Against measurements, r²SCAN's electronic permittivity was typically 5% off (HSE06's 2%), at worst 31% high or 66% low, and the top frequency 3%. Across 120 crystals, r²SCAN's static permittivity was typically 4% off below 20, and 21% above. Our DFT code gives the electrons' response and force constants. A repeat uses VASP. Our own scripts take slopes where runs give only forces or Berry phases, impose symmetry and sum rules, find the modes, and apply Gonze and Lee's formulas.", "caveats": ["In our tests r²SCAN's ε∞ was 7% above measurement in GaAs, but 29% in Cu₂O, whose band edge has d states."]}, "caution": "Some of these results are doubtful; see the notes after them.", "structure": {"cell": {"a": 7.614, "b": 4.396, "c": 12.375, "beta": 101.98}, "sites": [["W", "2a", 0, 0, 0], ["W", "2a", 0.1561, 0, 0.4626], ["Te", "2a", 0.293, 0, 0.8805], ["Te", "2a", 0.5297, 0, 0.5822], ["Te", "2a", 0.7047, 0, 0.1128], ["Te", "2a", 0.7847, 0, 0.3498]], "relaxed_in": "PBE+U (U = 6.2 eV on W)", "starting_structure": "a calculated one from the Materials Project"}, "values": {"electronic_permittivity": 11.78, "static_permittivity": 12.2, "refractive_index": 3.433, "birefringence": 0.236, "lowest_optical_vibration_at_Γ_in_cm⁻¹": 20, "highest_vibration_at_Γ_without_the_longitudinal_shift_in_cm⁻¹": 165, "highest_vibration_at_Γ_with_the_longitudinal_shift_in_cm⁻¹": 165}, "notes_on_the_results": {"notes": ["Our DFT code calculated the response to a field and the vibrations at Γ by perturbation theory in PBE+U, for the relaxed crystal, in its magnetic order. The k-mesh may be coarse for the vibrations. It wasn't refined further, since a small error in their forces would change the static permittivity by under 4%.", "Electronic permittivity ε∞, with the ions held: 12.32 along b, and from 10.72 to 12.30 in the plane of a and c, with a mean of 11.78. Well below the gap and above the vibrations, the mean gives a refractive index of 3.433, and the birefringence is 0.236. Light that passes straight through the layers has indices of 3.507 and 3.511, which differ by 0.004. In PBE+U, whose gaps are usually too narrow, the least direct gap is only 0.84 eV, so the index and the figures that follow from it may be too large. In our tests r²SCAN's ε∞ was 7% above measurement in GaAs, but 29% in Cu₂O, whose band edge has d states.", "Born charges in e, as means over directions: W1 +0.85 (principal values −0.19, +1.37 and +1.37), W2 +0.83 (principal values −0.27, +1.38 and +1.38), Te1 −0.85 (principal values −1.24, −1.24 and −0.07), Te2 −0.94 (principal values −1.28, −1.27 and −0.28), Te3 +0.10 (principal values −0.10, −0.10 and +0.49), Te4 +0.02 (principal values −0.14, −0.13 and +0.33).", "Static permittivity, with the ions free and the cell held: 13.0 along b, and from 10.8 to 12.9 in the plane of a and c, with a mean of 12.2. For a field straight across the layers it is 10.8. Of the 0.45 that the ions add to the mean, 0.11 comes from the vibration at 103 cm⁻¹ (kinetic energy 99% Te), 0.10 from that at 103 cm⁻¹ (99% Te) and 0.10 from that at 160 cm⁻¹ (57% W and 43% Te). The polar vibrations' mean frequency, weighted by what each adds and taken over inverse squares, is 120 cm⁻¹. That leaves out those under 103 cm⁻¹, which together add only 0.01.", "Optical vibrations at Γ, without the longitudinal shift, in cm⁻¹: 20*, 20*, 54*, 103*, 103*, 104*, 104*, 109*, 139*, 147*, 160*, 160*, 163*, 165*, 165*. Those marked * are infrared-active. The lowest one's kinetic energy is 55% Te and 45% W, and the highest one's 53% W and 47% Te. With the field that a long polar wave brings, the highest frequency in any direction is 165 cm⁻¹."], "on_the_method": {"caveats": ["In PBE+U, whose gaps are usually too narrow, the least direct gap is only 0.84 eV, so the index and the figures that follow from it may be too large.", "Its layers, chains or molecules are all but unbound in this functional, so its volume probably depends on where the relaxation stopped."]}}, "run_times": {"this_calculation": ["Our DFT code, PBE+U DFPT Γ-point phonons, permittivity and Born charges with their ground state (6 atoms, 120 k-points, 120-point non-uniform k-mesh for the field's response in a reduced basis, spin-polarised): 7.4 min on 16 vCPUs (AMD EPYC)."]}}